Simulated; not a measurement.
{"subject": "Segregation of W in place of Ru to the Σ5 (210)[001] symmetric tilt boundary of RuAl (CsCl type)", "series": ["Guests in place of Ru at the Σ5 (210)[001] symmetric tilt boundary of RuAl (CsCl type), in which the guest changes", "W in place of Ru at the grain boundaries of RuAl (CsCl type), in which the boundary changes"], "method": "Plane-wave PAW r²SCAN in our DFT code, at a cutoff of 450 eV, with no spin–orbit coupling, zero-point energy or entropy. The periodic cell has 204 sites and one guest for every 1.19 nm² of the boundary, 8.9 Å from its images. Its size is fixed, and its second boundary, whose atoms are held, is 11.6 Å away. The learned potential PET-MAD proposed forms at the boundary from 59 starts. r²SCAN relaxed 5 of those forms, mostly the likeliest to be lowest. The perfect crystal, in a cell of 128 sites, was searched likewise. Throughout, the perfect crystal included, the guest replaces one Ru atom. It may prefer another sort of site, which isn't compared here. A guest beside a vacancy wasn't tried, and a large one may lie lower there. Relaxations ran to 0.015 eV/Å, looser than the program's default, on 3 k-points with a Gaussian smearing of 0.25 eV. Each energy is a single point on 20 k-points, at a smearing of 0.15 eV, with a search for lower electronic states, extrapolated to no smearing. In those the program solves a few k-points and interpolates to the rest, which isn't its default, and the search's trials take a coarser mesh. The other cells' meshes are about as dense. The other methods are such single points on r²SCAN's lowest structures, scaled to their own volume of RuAl: PBEsol (360 eV, lengths × 0.9975) and RPBE (360 eV, lengths × 1.0131). Neighbours are an element's atoms up to 1.25 times as far as its nearest. A segregation energy is a form's energy less that of the guest's lowest form in the perfect crystal, so a negative one means that the boundary binds it. Whether the guest would dissolve or precipitate isn't tested.", "known_errors": "In our tests on 6 cases in conducting compounds, twice the area moved the lowest segregation energy by 0.03 eV on average (3% of the mean size, and at most 0.05 eV), and the change in the work of separation by 0.02 eV on average (2% of the mean size, and at most 0.03 eV). Harder searches on other potentials found a form over 0.05 eV lower, in the bulk or at the boundary, in 1 of 20 random cases, and on the faces in 1 of 20. The wider cells were of NiAl, RuAl and TiN, the searches were in those, ZrN and TaN, and neither had a silicide or an antisite.", "lab_check": "Too few measurements could be compared to pass or fail our segregation energies in conducting compounds. Against the only one, a loosely measured free energy in NiAl, r²SCAN bound the guest too strongly, by 438% of the measured size.", "clean_boundary": {"method": "r²SCAN", "crystal": "CsCl type", "sigma": 5, "disorientation_deg": 36.87, "energy_J_m2": 1.198, "excess_volume_A": 0.22, "work_of_separation_J_m2": 3.83, "roomiest_hole_radius_A": 2.08, "roomiest_hole_radius_in_the_bulk_A": 1.67, "repeat_in_coincidence_cells": 2, "found_by": "A search of 1,671 trials on interatomic potentials, ranked by the learned PET-MAD, varied the grains' slide, the boundary's number of atoms and its repeat, at the crystal's composition. r²SCAN relaxed the lowest candidates, and this is the lowest of those that ended soundly, or the simplest that ties with it."}, "in_the_perfect_crystal": [{"form": "in place of Ru", "r²SCAN": {"site_without_the_guest": {"neighbours": "8 Al at a mean 2.58 Å and 6 Ru at a mean 2.98 Å", "Voronoi_volume_A3": 13.3}, "guest_to_neighbours_A": {"Ru": [2.63, 2.66, 2.75, 2.95, 3.02, 3.03], "Al": [2.67, 2.7, 2.73, 2.73, 2.76, 2.76, 2.79, 2.81]}, "guest_Voronoi_volume_A3": 14.3, "largest_move_of_the_host_A": 0.26, "guest_Bader_charge_e": -0.28}}], "at_the_boundary": [{"form": "in place of Ru, 0.8 Å from the plane (the roomiest site)", "such_places_per_nm2": 2.51, "r²SCAN": {"site_without_the_guest": {"neighbours": "3 Al at a mean 2.67 Å and 8 Ru at a mean 2.77 Å", "Voronoi_volume_A3": 15.0}, "guest_to_neighbours_A": {"Ru": [2.49, 2.49, 2.62, 2.62, 2.74, 2.74, 3.11], "Al": [2.59, 2.88, 2.93, 3.04]}, "guest_Voronoi_volume_A3": 15.0, "largest_move_of_the_host_A": 0.24, "guest_Bader_charge_e": 0.46, "segregation_energy_eV": -1.84}}, {"form": "in place of Ru, 2.8 Å from the plane", "such_places_per_nm2": 2.51, "r²SCAN": {"site_without_the_guest": {"neighbours": "7 Ru at a mean 2.84 Å and 6 Al at a mean 2.62 Å", "Voronoi_volume_A3": 13.6}, "guest_to_neighbours_A": {"Ru": [2.51, 2.51, 2.55, 2.89, 2.94, 2.99, 2.99], "Al": [2.71, 2.71, 2.73, 2.73, 2.75, 2.75]}, "guest_Voronoi_volume_A3": 14.0, "largest_move_of_the_host_A": 0.26, "guest_Bader_charge_e": 0.0, "segregation_energy_eV": -0.79}}, {"form": "in place of Ru, 0.5 Å from the plane", "such_places_per_nm2": 2.51, "r²SCAN": {"site_without_the_guest": {"neighbours": "8 Al at a mean 2.67 Å and 8 Ru at a mean 3.14 Å", "Voronoi_volume_A3": 14.5}, "guest_off_that_site_A": 0.33, "guest_to_neighbours_A": {"Ru": [2.6, 2.6, 2.98, 2.98, 3.22, 3.25], "Al": [2.68, 2.68, 2.7, 2.7, 2.87, 2.87, 3.02, 3.02]}, "guest_Voronoi_volume_A3": 15.2, "largest_move_of_the_host_A": 0.16, "guest_Bader_charge_e": -0.33, "segregation_energy_eV": -0.41}}, {"form": "in place of Ru, 3.5 Å from the plane (the tightest site)", "such_places_per_nm2": 2.51, "r²SCAN": {"site_without_the_guest": {"neighbours": "8 Al at a mean 2.55 Å and 6 Ru at a mean 3.01 Å", "Voronoi_volume_A3": 12.9}, "guest_to_neighbours_A": {"Ru": [2.47, 2.51, 2.94, 2.94], "Al": [2.62, 2.62, 2.7, 2.7, 2.73, 2.73, 2.76, 2.76]}, "guest_Voronoi_volume_A3": 13.8, "largest_move_of_the_host_A": 0.27, "guest_Bader_charge_e": -0.54, "segregation_energy_eV": 0.16}}], "lowest_form": {"segregation_energy_eV": {"r²SCAN": -1.84, "PBEsol": -1.87, "RPBE": -1.75}, "agreement": "The methods agree on the sign. In r²SCAN, PBEsol and RPBE the boundary binds the guest. They span 0.12 eV, or 6% of the largest.", "second_code": "On the same structures and the relaxations' k-points, VASP's r²SCAN differs from our DFT code's by +0.004 eV, or 0.2% of the value."}, "cohesion": {"method": "The cell is parted at the weakest cut that was found for the clean boundary (others may be as weak) by 13 Å of vacuum, with a dipole correction, and relaxed. The change in the work of separation is the guest's energy on the faces less that in its lowest form at the boundary (Rice and Wang's measure), so a positive one strengthens it and a negative one embrittles it. This is ideal brittle parting, with no plasticity, and it matters only as far as the guest gathers there. r²SCAN relaxed 1 of the potential's forms on the faces.", "lab_check": "Too few measurements could be compared to pass or fail our changes to cohesion in conducting compounds. r²SCAN had the right sign for 0 of 2 guests that mechanical tests find to strengthen NiAl's boundaries, or for 2 of 2 with the guest left where the cut finds it. No other compound was checked.", "doubts": ["Some of these results are doubtful; see the notes after them."], "with_the_guest_in_its_lowest_form_on_or_just_under_either_face": {"form": "in place of Ru, 1.2 Å beneath the outermost plane of a face that ends in Al, though open to the vacuum", "r²SCAN": {"site_without_the_guest": {"neighbours": "8 Ru at a mean 2.69 Å and 3 Al at a mean 3.00 Å"}, "guest_to_neighbours_A": {"Ru": [2.51, 2.51, 2.54, 2.54, 2.58, 2.58, 3.13, 3.13], "Al": [2.99, 3.02, 3.08]}, "largest_move_of_the_host_A": 0.17, "guest_Bader_charge_e": 0.78, "change_in_work_function_eV": -0.03, "segregation_energy_eV": -2.26}, "change_in_work_of_separation_eV_per_guest": {"r²SCAN": -0.42, "PBEsol": -0.43, "RPBE": -0.41}, "at_this_coverage": {"r²SCAN": {"J_m2": -0.06, "percent_of_the_clean_work": -1.5}}, "agreement": "The methods agree on the sign. In r²SCAN, PBEsol and RPBE it lowers the work of separation of the boundary. They span 0.02 eV, or 5% of the largest."}, "with_the_guest_left_where_that_cut_finds_it": "the same form", "notes_on_the_results": {"doubts": ["In r²SCAN, on the faces, the cell without the guest is magnetic, which may be an artefact."]}}, "structure": {"about": "The lowest form at the boundary, relaxed in r²SCAN, in Å, from the guest outwards. The boundary is normal to z.", "cell": [[8.949, 0.0, 0.0], [0.0, 13.341, 0.0], [0.0, 0.0, 23.119]], "atoms": "W 0.00 0.00 0.00; Ru -1.51 0.62 -1.88; Ru 1.51 0.62 -1.88; Al 0.00 0.31 2.57; Ru -1.49 -2.03 -0.71; Ru 1.49 -2.03 -0.71; Ru -1.47 1.97 1.20; Ru 1.47 1.97 1.20; Al 0.00 2.62 -1.19; Al 0.00 -2.71 1.11; Al 0.00 -1.38 -2.71; Ru -3.11 -0.07 0.10; Ru 3.11 -0.07 0.10; Ru -1.49 -1.75 2.83; Ru 1.50 -1.75 2.83; Al -3.00 0.33 2.49; Al 3.00 0.33 2.49; Al -3.01 2.54 -1.08; Al 3.02 2.54 -1.08; Al -3.00 -2.68 1.10; Al 3.00 -2.68 1.10; Al 0.00 1.32 -3.99; Al 0.00 4.04 1.16; Al -2.97 -1.38 -2.73; Al 2.97 -1.38 -2.73; Al 0.00 -4.12 -1.25; Al 0.00 2.91 3.59; Ru -1.50 0.98 4.32; Ru 1.51 0.98 4.32; Ru -1.51 3.23 -3.20; Ru 1.51 3.23 -3.20; Ru -4.47 0.58 -1.92; Ru -1.48 -0.68 -4.64; Ru 1.49 -0.68 -4.64; Ru -1.49 4.64 -0.64; Ru 1.50 4.64 -0.64; Ru -1.49 -3.40 -3.27; Ru 1.49 -3.40 -3.27; Ru -4.47 -2.08 -0.78; Al 0.00 -1.08 4.92; Ru -1.49 -4.75 1.04; Ru 1.50 -4.75 1.04; Ru -4.47 2.12 1.37; Al -2.98 1.30 -4.02; Al 2.98 1.30 -4.02; Al -2.97 4.08 1.17; Al 2.98 4.08 1.17; Al 0.00 -3.73 3.61; Al -2.97 -4.13 -1.26; Al 2.97 -4.13 -1.26; Al -3.00 2.92 3.58; Al 3.00 2.92 3.58; Ru -4.47 -1.75 2.84; Al -2.98 -1.07 4.92; Al 2.98 -1.07 4.92; Ru -1.48 4.94 2.89; Ru 1.48 4.94 2.89; Al 0.00 5.28 -2.67; Al 0.00 -2.73 -5.26; Al -2.98 -3.74 3.60; Al 2.98 -3.74 3.60; Ru -4.47 0.97 4.33; Ru -4.47 3.21 -3.19; Ru -1.49 1.97 -5.99; Ru 1.49 1.97 -5.99; Ru -4.47 4.65 -0.65; Ru -4.47 -0.69 -4.65; Ru -4.47 -3.40 -3.28; Al 0.00 3.92 -5.20; Ru -1.49 -3.04 5.58; Ru 1.49 -3.04 5.58; Al 0.00 1.68 6.31; Ru -1.49 -6.04 -1.98; Ru 1.49 -6.04 -1.98; Ru -4.47 -4.75 1.04; Al -2.98 -2.73 -5.26; Al 2.98 -2.73 -5.26; Al -2.99 5.29 -2.67; Al 2.99 5.28 -2.67; Al 0.00 0.00 -6.64; Al 0.00 -6.66 -0.11; Al 0.00 -5.38 -4.00; Al 0.00 -6.34 2.48; Ru -1.49 3.65 5.56; Ru 1.50 3.65 5.56; Ru -1.49 -0.37 6.90; Ru 1.49 -0.37 6.90; Al -2.99 3.92 -5.21; Al 2.99 3.92 -5.21; Al -2.99 1.68 6.32; Al 2.99 1.68 6.32; Ru -4.47 4.95 2.89; Al -2.98 0.00 -6.64; Al 2.98 0.00 -6.64; Ru 1.49 -5.68 4.31; Ru -1.49 -5.68 4.31; Al -2.98 -6.66 -0.12; Al 2.99 -6.66 -0.12; Al -2.98 -5.38 -4.01; Al 2.98 -5.38 -4.01; Al -2.98 -6.34 2.48; Al 2.98 -6.34 2.48; Al 0.00 5.63 4.95; Ru -1.49 -2.03 -7.24; Ru 1.49 -2.03 -7.24; Ru -1.49 5.94 -4.64; Ru 1.49 5.94 -4.64; Ru -4.47 1.97 -6.00; Ru -4.47 -3.04 5.57; Ru -1.49 -4.70 -6.00; Ru 1.49 -4.70 -6.00; Ru -4.47 -6.03 -1.99; Al 0.00 -2.36 7.55; Ru -4.47 3.65 5.57; Al -2.99 5.63 4.94; Al 2.99 5.63 4.94; Al 0.00 -4.98 6.37; Ru -4.47 -0.37 6.91; Al 0.00 2.66 -7.97; Ru -4.47 -5.67 4.31; Al -2.98 -2.36 7.55; Al 2.98 -2.36 7.55; Al -2.98 -4.98 6.37; Al 2.99 -4.98 6.37; Al 0.00 4.32 7.55; Ru -1.49 4.60 -7.25; Ru 1.49 4.60 -7.25; Ru -1.49 2.34 8.29; Ru 1.49 2.34 8.29; Ru -4.47 -2.03 -7.24; Ru -4.47 5.94 -4.63; Al 0.00 0.32 8.82; Ru -4.47 -4.70 -6.00; Ru -1.49 0.69 -8.73; Ru 1.49 0.69 -8.73; Al -2.98 2.66 -7.97; Al 2.98 2.66 -7.97; Al 0.00 -3.98 -8.00; Al 0.00 -1.39 -9.08; Al -2.98 4.32 7.56; Al 2.98 4.32 7.56; Al -2.98 0.32 8.82; Al 2.98 0.32 8.82; Al 0.00 6.64 -6.62; Al -2.98 -3.98 -8.00; Al 2.98 -3.98 -7.99; Ru -1.49 6.34 6.93; Ru 1.49 6.34 6.93; Ru -1.49 -4.26 8.40; Ru 1.49 -4.26 8.40; Al -2.98 -1.39 -9.08; Al 2.98 -1.39 -9.08; Ru -4.47 4.60 -7.25; Ru -4.47 2.34 8.30; Ru -4.47 0.69 -8.73; Al -2.98 6.64 -6.62; Al 2.98 6.64 -6.62; Ru -1.49 -1.65 9.65; Ru 1.49 -1.65 9.65; Ru -4.47 6.34 6.93; Ru -4.47 -4.26 8.40; Al 0.00 5.26 -9.08; Al 0.00 1.59 -10.47; Ru -1.49 -6.03 -8.66; Ru 1.49 -6.03 -8.66; Al 0.00 3.06 10.32; Ru -4.47 -1.65 9.66; Ru -1.49 -3.19 -10.18; Ru 1.49 -3.19 -10.18; Ru -1.49 4.97 9.58; Ru 1.49 4.97 9.58; Al -2.98 5.26 -9.08; Al 2.98 5.26 -9.08; Al 0.00 -6.34 8.89; Ru -1.49 0.96 10.80; Ru 1.49 0.96 10.80; Al -2.98 1.59 -10.47; Al 2.98 1.59 -10.47; Al 0.00 -3.57 10.54; Al -2.98 3.06 10.32; Al 2.98 3.06 10.32; Ru -1.49 3.67 -10.52; Ru 1.49 3.67 -10.52; Al -2.98 -6.34 8.89; Al 2.98 -6.34 8.89; Ru -4.47 -6.03 -8.66; Al -2.98 -3.57 10.54; Al 2.98 -3.57 10.54; Ru 0.00 -1.01 -11.48; Ru -4.47 -3.19 -10.18; Al 0.00 -5.18 -10.39; Ru -4.47 4.97 9.58; Ru -4.47 0.96 10.80; Ru -2.98 -1.01 -11.48; Ru 2.98 -1.01 -11.48; Al -2.98 -5.18 -10.39; Al 2.98 -5.18 -10.39; Ru -4.47 3.67 -10.52; Ru -1.49 -5.70 10.90; Ru 1.49 -5.70 10.90; Al 0.00 5.59 11.44; Al -2.98 5.59 11.44; Al 2.98 5.59 11.44; Ru -4.47 -5.70 10.90"}, "run_times": ["relaxations with the learned potential PET-MAD, which propose the guest's sites, 3 runs (128 to 204 atoms): 70 to 223 s each on 16 vCPUs (AMD EPYC).", "r²SCAN relaxation in our DFT code, 9 runs (128 to 204 atoms): 93 to 1,525 s each on 8 vCPUs (AMD EPYC, Intel Xeon).", "r²SCAN single point, with a search for lower electronic states, in our DFT code, 6 runs (128 to 204 atoms): 162 to 2,344 s each on 16 vCPUs (AMD EPYC, Intel Xeon, Intel Xeon Platinum 8488C).", "r²SCAN single point, with a search for lower electronic states, in our DFT code, 2 runs (128 to 204 atoms): 36 to 294 s each on one H200.", "PBEsol stresses of the perfect crystal, for its lattice, in our DFT code (2 atoms): 5 s on 16 vCPUs (AMD EPYC).", "PBEsol single point, with a search for lower electronic states, in our DFT code, 3 runs (128 to 204 atoms): 22 to 37 s each on one H100.", "PBEsol single point, with a search for lower electronic states, in our DFT code, 2 runs (128 to 204 atoms): 17 to 41 s each on one H200.", "RPBE stresses of the perfect crystal, for its lattice, in our DFT code (2 atoms): 5 s on 16 vCPUs (AMD EPYC).", "RPBE single point, with a search for lower electronic states, in our DFT code, 2 runs (128 to 204 atoms): 24 to 46 s each on one H200.", "RPBE single point, with a search for lower electronic states, in our DFT code, 3 runs (128 to 204 atoms): 21 to 36 s each on one H100.", "PBEsol single point, with a search for lower electronic states, in our DFT code (204 atoms): 368 s on 16 vCPUs (AMD EPYC).", "RPBE single point, with a search for lower electronic states, in our DFT code (204 atoms): 416 s on 16 vCPUs (Intel Xeon).", "r²SCAN relaxation in our DFT code (204 atoms): 2,306 s on 16 vCPUs (AMD EPYC).", "r²SCAN relaxation in our DFT code, 2 runs (204 atoms): 41 to 117 s each on one H100.", "r²SCAN single point, with a search for lower electronic states, in our DFT code (204 atoms): 224 s on one H100."]}